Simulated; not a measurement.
{"film": "amorphous In–Ga–Sn oxide (In:Ga:Sn = 4:1:1)", "atoms_in_a_cell": {"In": 40, "Ga": 10, "Sn": 10, "O": 95}, "method": "Plane-wave PAW calculations in our DFT code, on periodic amorphous cells of 52 to 72 metal atoms, which a learned potential quenched and r²SCAN relaxed. The other methods are single points there, and the nuclei are at rest. DD-PBE0 has 1/ε∞ of exact exchange, and HISS is a double range-separated hybrid. DD-RSH-CAM has Thomas and Fermi's range here, counting any filled outer d shells, which isn't fitted to ε(q) as the published method's is. In the gaps that share is 0.254 and that range 1.28 Å⁻¹, while for ε∞ DD-PBE0's share is 1.11 over r²SCAN's ε∞ of the cell. The structures are from the one k-point (¼, ¼, ¼), and the levels and masses from a 2×2×2 mesh that includes Γ. Permittivities are by perturbation theory, with the field on a shifted 2×2×2 mesh in r²SCAN, and at that one k-point in DD-PBE0, which lowered a hybrid's ε∞ by 1% in a cell of InGaZnO₄. The middle of the smooth cutoff is at 540 eV, or 510 in the hybrids and 570 in TASK, and the ageing's trials were at 330.", "film's_making": "The film is modelled by 6 cubic and periodic cells of 155 atoms, with no surface and no hydrogen of their own. They're fully oxidised (In at +3, Ga at +3, Sn at +4), so no cation dopes them, and they have no carriers. A learned potential cooled each from a melt, at 30 K/ps from 1,900 to 700 K, at no pressure. Its cations began mixed at random, and cells so small can't show whether they would separate. r²SCAN relaxed the cells to zero pressure, though a cube keeps a shear stress, mostly of 1 to 2 GPa, and aged them: it put a vacancy (neutral, and +2) or a proton at each O, or a hydride beside each metal atom, relaxed, undid that and relaxed again, and kept forms that were over 0.04 eV lower with no O–O or metal–metal bond. A wider search can still find lower ones. A sputtered or ALD film isn't made so, and its structure may differ.", "definitions": "The gap is from the highest filled level to the lowest empty one. The former is a localised tail state, so it isn't a Tauc gap. An edge's zero is the electrostatic potential within 0.5 Å of the O nuclei, less the free atom's, as a mean. It depends on the PAW datasets, so only changes between films in one method mean anything. Those aren't band offsets, since the zero moves with O's neighbours, as a core level does. The mass is the mean of three at the conduction band's minimum, with no carriers. The ions' part is harmonic and at fixed strain, and one soft mode can raise it greatly, so a film's is its cells' median. A metal atom is bonded to each O within 2.65 Å for In, 2.4 Å for Ga and 2.6 Å for Sn. The number of atoms that a state is spread over is the inverse of the sum of their shares' squares. Bragg strength is the mean of the three largest |⟨exp(ik·r)⟩|², and crystal-like atoms are counted by Steinhardt's q₆, each for the more ordered of the cations and the anions. A cell that passed 0.35 or 25% was dropped.", "known_errors": "The following tests are of the same methods in amorphous In–Ga–Zn oxides, and not in this film. In one cell of InGaZnO₄, Γ alone gave gaps within 0.05 eV (1.1%) of this mesh's in r²SCAN, TASK, HSE06, PBE0, DD-RSH-CAM and G₀W₀, and finer meshes raised r²SCAN's ε∞ by 0.4%. G₀W₀'s gap there, at Γ, was 21% wider from HSE06 than from r²SCAN. Before any ageing, eight cells of InGaZnO₄ that were three times as large had mean gaps at Γ 11 ± 4% narrower in r²SCAN and 7 ± 2% in HSE06 than eight of 168 atoms (with standard errors). So the gap isn't converged in size, probably since a larger cell holds a deeper tail state. In r²SCAN those cells were 1.3 ± 0.8% denser, and their mean bonds 0.1 to 0.2% longer. For ten cells drawn at random across the films, r²SCAN in VASP (at 600 eV, with its own PAW datasets) gave gaps at Γ 1.2 to 2.7% narrower than our DFT code's, and pressures of 0.8 to 1.1 GPa, which our DFT code's stiffnesses turn into 0.8 to 1.2% more volume. With harder datasets, at 750 eV and Γ alone, one of them had −0.6 GPa.", "lab_check": "Measured amorphous oxides with Sn, Si or Mg were compared with the nearest of our films, or with a mean of two. Films with W, Al, Hf or any other added cation weren't checked, nor were any masses, edges or permittivities. Four densities, of In–Si and In–Sn oxides, were 7.2% off in r²SCAN (root mean square), and their changes by 60% of the measured ones, which misses our bars of 5 and 50%. In–Si's three were 5 to 9% too high and In–Sn's 4% too low, but they were measured in different ways. With no bar set, ours were 16 and 21% denser than an ALD Sn–Zn oxide and SnO₂ from solution. The peaks of nine In–O, Sn–O and Zn–O bond lengths were 0.8% off (root mean square), within our bar of 2%. Against six measured gaps of oxides with Sn or Mg, HSE06's were 17 to 45% too narrow (31% on average), which misses our bar of 15%, r²SCAN's 63% and TASK's 36%, while DD-RSH-CAM's were on average 18% too wide. HISS's and DD-PBE0's were 12 and 15% off, either way (root mean squares). No method gave the changes from film to film better than guessing none, though the papers' ways of reading a gap differ by about as much as their films do. A measured gap is an extrapolated onset, which leaves out the tail states that set these.", "cell": 4, "structure_in_r²SCAN": {"cube's_side_Å": 12.6708, "positions_Å": ["In 5.342 6.865 8.918", "In 3.936 1.090 5.319", "In 6.287 0.855 7.889", "In 2.229 8.752 2.892", "In 9.538 2.485 0.560", "In 4.497 10.677 4.179", "In 3.616 4.442 6.727", "In 3.733 7.533 12.074", "In 9.987 3.728 5.708", "In 11.886 9.289 8.468", "In 11.523 4.767 3.089", "In 5.433 3.504 9.953", "In 9.903 7.030 0.268", "In 1.535 9.910 6.343", "In 7.647 0.923 11.029", "In 10.104 6.242 7.608", "In 8.486 12.425 1.633", "In 11.259 1.144 3.339", "In 10.968 10.924 5.188", "In 5.323 10.395 0.990", "In 11.213 11.701 11.070", "In 0.177 4.028 7.940", "In 11.182 10.073 2.070", "In 5.083 6.912 2.454", "In 1.171 2.774 4.753", "In 2.840 1.892 8.714", "In 4.684 7.733 5.824", "In 7.832 9.501 2.574", "In 1.770 10.488 0.147", "In 8.259 8.073 9.904", "In 0.548 7.539 0.212", "In 7.847 8.565 6.186", "In 2.178 7.497 8.323", "In 5.339 1.104 2.258", "In 10.249 2.238 9.325", "In 5.590 10.379 10.306", "In 12.562 4.202 0.201", "In 1.543 12.225 3.390", "In 8.623 4.787 11.019", "In 11.696 6.044 10.346", "Ga 1.252 1.322 1.042", "Ga 6.860 5.164 6.865", "Ga 7.623 1.589 4.444", "Ga 0.568 0.419 6.807", "Ga 8.121 4.560 3.180", "Ga 4.945 3.977 4.038", "Ga 0.567 1.633 10.666", "Ga 3.466 3.347 0.311", "Ga 8.769 10.397 12.007", "Ga 6.780 7.541 12.454", "Sn 2.021 5.557 2.482", "Sn 4.964 10.449 7.376", "Sn 2.013 11.191 9.607", "Sn 6.476 4.541 0.728", "Sn 9.520 0.579 6.582", "Sn 2.326 4.906 10.249", "Sn 0.575 6.204 5.409", "Sn 8.701 10.966 8.568", "Sn 10.056 7.573 4.064", "Sn 4.131 0.344 11.654", "O 0.875 4.598 3.834", "O 4.416 1.671 7.314", "O 1.520 11.765 7.646", "O 11.460 7.342 8.729", "O 1.534 4.667 6.368", "O 3.752 0.083 3.439", "O 1.253 12.172 1.267", "O 3.296 3.127 5.002", "O 9.210 6.211 9.629", "O 3.963 11.232 8.960", "O 3.334 9.996 1.613", "O 9.350 10.914 2.830", "O 9.935 8.080 2.023", "O 11.179 9.244 4.045", "O 9.174 12.185 11.343", "O 0.864 5.548 11.570", "O 1.343 9.357 8.866", "O 3.240 11.234 11.413", "O 6.053 10.633 2.920", "O 6.126 4.927 8.562", "O 5.279 9.041 11.977", "O 7.953 6.000 0.136", "O 5.264 6.234 0.377", "O 8.648 4.905 6.849", "O 0.500 9.248 1.570", "O 7.529 10.731 0.674", "O 4.930 12.474 0.735", "O 11.579 5.096 6.490", "O 11.226 4.193 9.248", "O 9.246 2.706 11.083", "O 8.249 3.344 4.522", "O 6.642 11.469 8.120", "O 7.181 0.558 3.024", "O 9.046 0.312 8.594", "O 4.250 1.817 10.343", "O 0.203 2.113 12.408", "O 6.942 2.071 9.398", "O 7.519 1.145 6.253", "O 6.581 7.059 10.602", "O 10.297 0.829 1.549", "O 8.544 8.426 12.012", "O 8.566 8.992 8.081", "O 9.509 0.926 4.583", "O 9.255 11.196 6.513", "O 2.908 1.584 0.157", "O 10.540 10.517 9.416", "O 5.957 9.505 5.854", "O 8.145 3.714 1.550", "O 4.543 11.821 5.943", "O 0.125 5.917 1.553", "O 11.516 7.660 11.746", "O 9.755 7.592 6.076", "O 1.932 0.540 10.038", "O 1.647 0.719 5.254", "O 8.097 8.202 4.149", "O 2.229 10.378 4.335", "O 3.512 3.965 8.753", "O 3.897 5.241 3.189", "O 10.567 5.127 12.021", "O 3.801 6.514 7.298", "O 5.466 4.694 5.702", "O 6.391 5.149 2.850", "O 1.992 3.974 1.195", "O 1.027 7.726 6.582", "O 6.497 8.208 1.547", "O 11.538 0.118 6.243", "O 1.816 7.009 3.953", "O 3.449 6.737 10.075", "O 5.906 12.330 10.902", "O 0.796 1.634 2.823", "O 5.444 8.960 8.762", "O 6.745 3.952 11.512", "O 11.164 3.459 1.559", "O 11.568 2.971 4.470", "O 1.075 5.775 8.932", "O 4.325 8.285 3.862", "O 12.063 11.821 3.526", "O 1.987 8.589 11.824", "O 7.795 10.190 10.303", "O 6.510 7.006 6.821", "O 11.680 0.910 10.066", "O 1.247 3.172 9.892", "O 7.729 1.298 0.371", "O 10.204 2.363 7.263", "O 11.792 6.572 4.138", "O 5.602 2.253 4.079", "O 2.815 7.105 1.388", "O 10.564 10.470 0.051", "O 5.066 3.112 1.220", "O 3.791 4.328 11.476", "O 1.033 2.125 7.405", "O 3.421 9.192 6.813", "O 9.570 5.547 3.596", "O 0.533 11.068 11.040", "O 12.194 10.064 6.615"], "greatest_shear_stress_from_being_held_cubic_GPa": 1.6}, "network_in_r²SCAN": {"percent_of_atoms_by_their_number_of_bonds": {"In": {"4": 5, "5": 45, "6": 48, "7": 2}, "Ga": {"4": 60, "5": 30, "6": 10}, "Sn": {"5": 10, "6": 90}, "O": {"3": 61, "4": 38, "5": 1}}, "bonds'_quartiles_Å": {"In–O": [2.103, 2.158, 2.224], "Ga–O": [1.843, 1.865, 1.934], "Sn–O": [2.03, 2.067, 2.104]}, "percent_of_linked_polyhedra_that_share": {"a corner": 72, "an edge": 28, "a face": 1}, "radius_of_a_cell's_widest_void_to_the_nuclei_Å": 2.5, "Bragg_strength": 0.19, "percent_of_crystal-like_atoms": 1, "mean_Bader_charges_e": {"In": 1.95, "Ga": 1.95, "Sn": 2.56, "O": -1.29}}, "edge_states_in_HSE06": {"highest_filled": {"atoms_that_it_is_spread_over": 9, "percent_on": {"In": 6, "Ga": 1, "Sn": 0, "O": 93}}, "lowest_empty": {"atoms_that_it_is_spread_over": 141, "percent_on": {"In": 35, "Ga": 5, "Sn": 7, "O": 53}}}, "warnings_on_these_values": ["permittivities: soft_polar_mode", "DD-PBE0's ε∞: coarse_field_mesh"], "values": {"gap, in eV": {"r²SCAN": 1.07, "TASK": 1.95, "HSE06": 2.01, "HISS": 2.92, "DD-PBE0": 2.74, "DD-RSH-CAM": 3.41}, "valence edge against a reference at the O atoms, in eV": {"r²SCAN": -10.23, "TASK": -10.73, "HSE06": -10.93, "HISS": -11.92, "DD-PBE0": -11.36, "DD-RSH-CAM": -12.05}, "conduction edge against a reference at the O atoms, in eV": {"r²SCAN": -9.16, "TASK": -8.78, "HSE06": -8.91, "HISS": -9.0, "DD-PBE0": -8.62, "DD-RSH-CAM": -8.64}, "electron's effective mass, in m₀": {"r²SCAN": 0.209, "TASK": 0.258, "HSE06": 0.229}, "optical permittivity ε∞": {"r²SCAN": 4.3, "DD-PBE0": 3.88}, "ions' part of the static permittivity": {"r²SCAN": 11.8}, "density, in g/cm³": {"r²SCAN": 6.53}, "mean In–O bond, in Å": {"r²SCAN": 2.185}, "mean Ga–O bond, in Å": {"r²SCAN": 1.905}, "mean Sn–O bond, in Å": {"r²SCAN": 2.074}, "mean number of bonds of In": {"r²SCAN": 5.47}, "mean number of bonds of Ga": {"r²SCAN": 4.5}, "mean number of bonds of Sn": {"r²SCAN": 5.9}, "mean number of bonds of O": {"r²SCAN": 3.4}}, "ageing_in_r²SCAN": {"trials": 540, "distinct_lower_forms_found,_summed_over_their_rounds": 2, "lower_forms_taken": 1, "each_cell's_fall_in_energy_eV": [0.21], "like_trials_afterwards_at_random_sites": 24, "falls_of_over_0.04_eV_in_those": []}, "note_on_the_runs": "A run of the ageing, or of its test, holds up to about 50 relaxations, of which only the longest gives the steps and atoms below. A figure in a warning there is one run's.", "run_times": ["anneals by molecular dynamics, and relaxations with a learned potential, and not DFT, 3 runs (155 atoms): 84 to 884 s each on one shared H100.", "r²SCAN relaxation of the atoms and the volume, in our DFT code, 2 runs (155 atoms): 52 to 94 s each on 16 vCPUs (Intel Xeon).", "rough r²SCAN relaxations that age the cell, in our DFT code, 180 runs (154 to 156 atoms): 208 to 3,884 s each on 8 vCPUs (AMD EPYC, Intel Xeon).", "r²SCAN relaxations of the ageing's lower forms, in our DFT code (155 atoms): 264 s on 16 vCPUs (Intel Xeon).", "permittivities by perturbation theory, in r²SCAN and then DD-PBE0, in our DFT code (155 atoms): 75 s on one H100.", "single points in r²SCAN, TASK, HSE06, HISS, DD-PBE0, DD-RSH-CAM, with the search for lower states, in our DFT code (155 atoms): 157 s on one H100.", "effective masses by perturbation theory, in r²SCAN, TASK and HSE06, in our DFT code (155 atoms): 21 s on one H100.", "r²SCAN relaxations that test the cell's ageing, in our DFT code (154 atoms): 1,612 s on 16 vCPUs (Intel Xeon)."]}